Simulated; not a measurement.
{"formula": "TlPaTeO6", "space_group": "P-31c", "property": "refractive index and optical absorption", "method": {"name": "r²SCAN by independent particles, moved to HSE06's gap, without excitons, local fields, phonons or spin–orbit coupling", "program": "dft", "known_error": "In our tests on 54 crystals with direct gaps over 1.2 eV, it missed the refractive index measured below the gap by 3% on average, while Abbe numbers were about a quarter too high, and absorption near the edge was often only half the measured."}, "notes": ["The onsets share the error of HSE06's gap. In our three tests on gaps that end in an empty f level, HSE06 without spin–orbit coupling lay 0 to 1.1 eV above the measured optical gap.", "The remaining notes are on the crystal's structure and ground state.", "Few compounds of Pa have been made, so a missing competing phase is likelier than usual.", "Where empty 5f levels set the gap, that in r²SCAN can be far narrower than a hybrid functional's, and we haven't tested it against measurement."], "structure": {"cell": {"a": 5.657, "c": 11.879}, "sites": [["Tl", "2b", 0, 0, 0], ["Pa", "2c", "1/3", "2/3", 0.25], ["Te", "2d", "2/3", "1/3", 0.25], ["O", "12i", 0.0345, 0.4009, 0.6588]], "relaxed_in": "r²SCAN", "starting_structure": "a calculated one from the Alexandria database"}, "values": {"refractive_index_at_long_wavelengths": 1.93, "electronic_permittivity": 3.73, "refractive_index_at_589_nm": 1.98, "refractive_index_at_589_nm_by_polarisation": {"across c": 2.02, "along c": 1.9}, "birefringence_at_long_wavelengths": 0.111, "birefringence_at_589_nm": 0.118, "abbe_number": 24, "onset_of_direct_absorption_at_1_per_μm_eV": 3.5, "onset_above_band_gap_eV": 0.1, "onset_of_direct_absorption_at_10_per_μm_eV": 4.47, "direct_absorption_at_589_nm_per_μm": 0, "efficiency_of_an_ideal_solar_cell_0.5_μm_thick_by_direct_absorption_percent": 1.3}, "ground_state": {"method": "r²SCAN", "program": "dft", "energy_above_hull_meV_per_atom": 110, "magnetic_order": "none"}, "notes_on_the_results": {"notes": ["Every transition is moved up by 0.80 eV, which makes the least direct gap 3.41 eV, as in HSE06. That is also its band gap.", "The transition across r²SCAN's least direct gap, at Γ, is weak: its Kane energy 2|p|²/m is 0.28 eV, as a mean over polarisations (0.00 across c and 0.83 along c). The first transition at that point whose mean Kane energy is 1 eV or more lies 2.53 eV higher.", "Some polarisation reaches 1 per μm at 3.42 eV, and at 3.57 eV all of them do, a spread of 0.14 eV. By axis, it is first reached at 3.57 eV across c and 3.42 eV along c.", "Up to 10 eV, the mean ε₂, smoothed by 0.1 eV, has 6 peaks, of which the lowest in energy and the most prominent are 0.39 at 3.8 eV, 3.6 at 5.7 eV, 4.2 at 7.6 eV and 5.1 at 9.1 eV.", "If p, d or f levels of Tl, Pa and Te form a band edge, spin–orbit coupling mixes them, which can brighten a weak or forbidden transition, though not one that parity forbids, and can shrink the spread between polarisations. r²SCAN misplaces the f levels of Pa, so the transitions from or to them are unreliable."]}, "run_times": {"this_property": ["HSE06 single point with band energies (18 atoms, 32 k-points, bands at 1 k-point): 57 s on 16 vCPUs (Intel Xeon).", "r²SCAN single point with independent-particle optics (18 atoms, 75 k-points, 167 bands, k·p interpolation between the k-points): 1.9 min on 4 vCPUs (Intel Xeon).", "r²SCAN single point with independent-particle optics (18 atoms, 75 k-points, 1 k-point for the optics, 56 empty bands): 34 s on 4 vCPUs (Intel Xeon).", "Together these used 25 vCPU-minutes."]}}